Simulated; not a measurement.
{"formula": "Co2Fe3W(PO4)6", "space_group": "R3", "property": "band gap", "method": {"name": "HSE06, without phonons or spin–orbit coupling", "program": "dft", "known_error": "In our tests on 44 magnetic insulators of 3d metals, HSE06 missed the measured gap, mostly an edge of absorption, by 0.7 eV on average, and was usually too wide."}, "notes": ["The least direct gap is taken within one spin.", "HSE06's band edges were sought on its k-mesh, at points where the ground state's bands lie at or near their edges, and where its own levels pointed to a narrower gap. So a place that symmetry doesn't fix is usually taken from those bands, and is only rough.", "Spin–orbit coupling, which is left out, may change this gap.", "An atomic sphere holds only a third to three quarters of a 4d or 5d ion's spin.", "Coordinates of k are in the reciprocal axes of the conventional cell.", "The remaining notes are on the crystal's structure and ground state.", "The gap in r²SCAN+U may be too narrow, but a U on Mo or W can also open a gap in a crystal that is really a metal.", "The magnetic orders were compared without spin–orbit coupling, which is strong on W, and can change which is lowest.", "r²SCAN+U can choose the wrong magnetic order, or give one to a crystal that really has none."], "caution": "Some of these results are doubtful; see the notes after them.", "values": {"band_gap_eV": 2.0, "gap_type": "indirect, but nearly direct", "valence_top_at": "zone-boundary point k = (0, 0.5, 1)", "conduction_bottom_at": "Γ", "least_direct_gap_eV": 2.02, "least_direct_gap_at": "near k = (0.14, 0.3, 0.6)", "band_gap_with_spin_orbit_eV": null, "sizes_of_the_largest_moments_within_atomic_spheres_μB": {"Fe": 4.06, "Co": 2.69, "W": 0.43}}, "structure": {"cell": {"a": 8.596, "c": 20.581}, "sites": [["Co", "3a", 0, 0, -0.0024], ["Co", "3a", 0, 0, 0.4952], ["Fe", "3a", 0, 0, 0.1394], ["Fe", "3a", 0, 0, 0.3503], ["Fe", "3a", 0, 0, 0.6386], ["W", "3a", 0, 0, 0.8506], ["P", "9b", 0.0046, 0.7093, 0.2439], ["P", "9b", 0.0351, 0.3671, 0.4093], ["O", "9b", -0.0012, 0.8016, 0.3055], ["O", "9b", 0.0088, 0.1987, 0.8054], ["O", "9b", 0.0129, 0.833, 0.916], ["O", "9b", 0.0187, 0.1834, 0.4207], ["O", "9b", 0.1408, 0.6747, 0.8495], ["O", "9b", 0.1437, 0.466, 0.3507], ["O", "9b", 0.1676, 0.4839, 0.7364], ["O", "9b", 0.1676, 0.6829, 0.2367]], "relaxed_in": "r²SCAN+U (U = 2.3 eV on Co, 2.5 eV on Fe and 3 eV on W)", "starting_structure": "a calculated one from the Materials Project"}, "ground_state": {"method": "r²SCAN+U", "program": "dft", "energy_above_hull_meV_per_atom": 25, "band_gap_eV": 1.95, "band_gap_with_spin_orbit_eV": 1.84, "magnetic_order": "ferrimagnetic"}, "notes_on_the_results": {"notes": ["Both edges belong to the minority spin.", "HSE06 can hold up moments and open a false gap in a compound of a 4d or 5d metal that is really a metal, as many ruthenates and molybdates are.", "HSE06 with spin–orbit coupling isn't set up here for magnets. The change that the coupling makes in r²SCAN+U would leave a gap of 1.90 eV, but what it does to this partly filled shell there needn't hold in HSE06.", "The remaining notes are on the crystal's structure and ground state.", "The ground state's band edges weren't searched for again with spin–orbit coupling, so its gap with that may be too wide."]}, "run_times": {"this_property": ["HSE06 single point with band energies, 2 runs (36 atoms, 3×3×3 k-mesh, bands at 10 k-points, spin-polarised): 2.5 to 4.5 min each on 32 vCPUs.", "PBEsol+U single point, 2 runs (36 atoms, 8 k-points, spin-polarised): 45 to 56 s each on 4 vCPUs (Intel Xeon).", "PBEsol+U search for the lowest filling of the orbitals (36 atoms, 8 k-points, spin-polarised, light settings): 10 min on 4 vCPUs (Intel Xeon).", "Together these used 4.5 vCPU-hours."]}}